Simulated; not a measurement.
{"formula": "Dy3BeCrS7", "space_group": "P6_3", "property": "band gap and magnetic moments under pressure", "method": {"name": "r²SCAN, from cells of slightly less and more volume with the shape and atoms relaxed, at 0 K", "program": "our DFT code", "known_error": "In our tests of r²SCAN on nine mostly stiff crystals without moments, the gap's dE/d ln V was on average 1.0 eV from the measured one and its dE/dP 7 meV per GPa, though a soft crystal's error per GPa can be many times that, and those tests say nothing of a magnet's slopes; none of those tests used our PAW files with 4f in the core."}, "notes": ["With 4f held in the core, the band edges are those of the other electrons, and the real crystal may have a 4f level between them.", "The remaining notes are on the crystal's structure and ground state.", "Dy is calculated as trivalent, with its 4f electrons held in the core, so their moment and levels are left out. Its PAW file is pslibrary's, regenerated with an added f projector that was set by agreement with VASP.", "r²SCAN can choose the wrong magnetic order, or give one to a crystal that really has none."], "caution": "The crystal's structure or ground state is in some doubt; see the notes after the results.", "values": {"gap_slope_with_pressure_meV_per_GPa": -44.9, "gap_slope_with_log_volume_eV": 2.77, "least_direct_gap_slope_with_log_volume_eV": 2.6, "log_moment_slope_with_log_volume": 0.2, "hydrostatic_bulk_modulus_GPa": 61.8}, "structure": {"cell": {"a": 9.552, "c": 6.016}, "sites": [["Dy", "6c", 0.1552, 0.3949, 0], ["Be", "2b", "1/3", "2/3", 0.4127], ["Cr", "2a", 0, 0, 0.3301], ["S", "2b", "1/3", "2/3", 0.7629], ["S", "6c", 0.096, 0.2275, 0.5863], ["S", "6c", 0.1005, 0.5785, 0.2788]], "relaxed_in": "r²SCAN", "starting_structure": "a calculated one from the Materials Project"}, "ground_state": {"method": "r²SCAN", "program": "our DFT code", "energy_above_hull_meV_per_atom": 43, "band_gap_eV": 1.45, "magnetic_order_without_4f_moments": "antiferromagnetic"}, "notes_on_the_results": {"notes": ["With 2% less and more volume (steps of 0.02 in ln V), and the shape and atoms relaxed, in the same magnetic order, the pressure changes by +1.31 and −1.16 GPa, which is a bulk modulus of 61.8 GPa. Each 1% of volume changes a by 0.38% and c by 0.24%.", "The r²SCAN gap changes by −54 meV when squeezed and by +57 meV when stretched, so dE/d ln V is 2.77 eV and dE/dP is −44.9 meV per GPa.", "The least direct gap changes by −55 meV when squeezed and by +49 meV when stretched, so its dE/d ln V is 2.60 eV and its dE/dP is −42.1 meV per GPa.", "The integral of the spin density's size, which is 0.28 μB per atom, changes by −0.42% when squeezed and by +0.40% when stretched, so d ln m/d ln V is 0.20.", "The remaining notes are on the crystal's structure and ground state.", "Without a U, the gap in r²SCAN of a compound with moments on an open d shell can be several times too narrow."]}, "run_times": {"this_property": ["Our DFT code, r²SCAN relaxation in a fixed cell, 5 runs (24 atoms, 96 k-points, spin-polarised): from 69 s (3 steps) to 1.7 min (4 steps) on 16 vCPUs (AMD EPYC), summing to 7.6 min.", "Our DFT code, r²SCAN single point with band energies, 3 runs (24 atoms, 96 k-points, bands at 41 k-points, spin-polarised): 50 to 55 s each on 16 vCPUs (AMD EPYC), summing to 2.6 min.", "Together these used 2.7 vCPU-hours."]}}